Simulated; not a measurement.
{"formula": "CaCO3", "space_group": "Pnma", "property": "point defect", "of": {"defect": "F on O's site", "site": ["O", "4c", 0.0972, 0.25, 0.5769]}, "method": {"name": "r²SCAN supercell at one k-point, searched from several starting structures in PBEsol, relaxed in VASP, given its energies by single points in our DFT code, corrected for its size, and set against HSE06's band edges", "program": "VASP 6.6.1 for the supercells' structures, with our DFT code for their energies, our DFT code for the band edges and the permittivity, and pydefect 0.10.1 for the correction", "known_error": "Twenty donors' levels were 0.15 eV from measured ones on average, but the seven deeper than 0.1 eV were 0.4 off and the worst 1.4; formation energies were 0.5 eV off for Schottky and Frenkel pairs, nearly all in halides, and a like calculation of neutral oxygen vacancies was 0.8 eV off. All those tests but the oxygen vacancies' had VASP's energies for the supercells, and not our DFT code's. The cells weren't relaxed again in our DFT code, which would usually change the energies only slightly. A capture's relaxation and emission peak are more sensitive to that."}, "notes": ["A charge more negative than −1 would be unusual for this defect, and isn't counted. Its last electrons may be trapped on the host's atoms beside it. Whether a charge more negative than −1 is stable isn't known, since that turns on an energy that this method can't give.", "The remaining notes are on the crystal's structure and ground state.", "The gap in r²SCAN is typically 20 to 30% too narrow, by our tests."], "caution": "Some of these results are doubtful; see the notes after them.", "structure": {"cell": {"a": 5.694, "b": 4.956, "c": 7.945}, "sites": [["Ca", "4c", 0.2404, 0.25, 0.0848], ["C", "4c", 0.0866, 0.25, 0.7377], ["O", "4c", 0.0972, 0.25, 0.5769], ["O", "8d", 0.0884, 0.0258, 0.8195]], "relaxed_in": "r²SCAN", "starting_structure": "a measured one from the Crystallography Open Database"}, "values": {"host_band_gap_eV": 6.22, "stable_charges": [1, -1], "further_charges_may_be_stable": true, "transition_levels": [{"charges": "+1/-1", "above_valence_band_eV": 3.33, "below_conduction_band_eV": 2.89}], "formation_energy_with_fermi_level_at_valence_band_top_eV": {"+1": -0.97, "0": 2.77, "-1": 5.69}, "formation_energy_with_fermi_level_in_mid_gap_eV": 2.14, "growth_for_these_energies": {"favours_the_defect": "most", "chemical_potentials_from_elements_at_0_K_eV": {"F": -3.35, "O": -2.05}, "in_equilibrium_with": ["elemental C", "solid CO₂ from the Materials Project", "solid CaF₂ from the Materials Project"]}, "capture_of_a_carrier": {"charge_before": 0, "captures": "electron", "zero_phonon_line_eV": 3.29, "relaxation_energy_eV": 2.95, "mean_phonon_energy_meV": 77, "huang_rhys_factor": 38.4, "classical_barrier_to_nonradiative_capture_eV": 0.01, "emission_peak_if_radiative_eV": null, "emission_width_at_300_K_eV": null}}, "ground_state": {"method": "r²SCAN", "program": "our DFT code", "energy_above_hull_meV_per_atom": 0, "magnetic_order": "none"}, "notes_on_the_results": {"notes": ["Charges from +1 to −3 were calculated, in a supercell of 80 atoms whose images lie 9.9 Å apart. There, at one mean-value k-point, away from Γ, VASP relaxed 19 defect structures with PBEsol, and then, with r²SCAN, the best at each charge that the defect held. A relaxation stops, often at its first step in the second functional, once it is predicted to gain under 4 meV more in the first or 8 meV in the second, and that gain is counted. One that runs out of steps may have up to 50 meV left. The size correction (after Kumagai and Oba) uses a static permittivity of 6.9 to 12.1 by axis. Of two sites it is on the one that is lowest at a charge of +1, by 0.04 eV in PBEsol. Its other charges were started only there, and on another site its levels may differ.", "Aligned by the mean electrostatic potential, HSE06's valence-band top lies 0.87 eV below r²SCAN's, and its conduction-band bottom 0.48 eV above r²SCAN's, whose gap is 4.86 eV with the supercell's settings. Unless it is said below, a deep level stays put while those edges move, so its depth changes by that edge's shift.", "The formation energies and levels are from single points in our DFT code with r²SCAN, at the same k-point, on the structures that VASP relaxed: the perfect cell's and the defect's at charges of +1, 0, −1, −2 and −3. The elements' energies are our DFT code's too, as the chemical potentials are. The structures, the spins, the orbitals that decide which states count and the relaxation that follows a capture are VASP's. So are r²SCAN's own gap and band edges above, and the energy by which the perfect crystal traps a carrier, which therefore compares only roughly with the energies here.", "The level (+1/−1) takes more than one electron at once (negative U), and there the charge 0 lies 0.41 eV higher.", "At a charge of +1, it has 1 C at 1.43 Å, where O had 1 C at 1.28 Å. At a charge of −1, it has 2 Ca at 2.20 to 2.46 Å, 1 C at 2.27 Å and 1 O at 2.68 Å, where O had 1 C at 1.28 Å, 1 O at 2.23 Å and 1 Ca at 2.65 Å, and lies 0.5 Å off the site, and one C atom has moved 0.8 Å away from the defect's site. At a charge of −2, with one unpaired electron and 56% of the atoms' spin on one C, it has 2 Ca at 2.15 to 2.42 Å and 1 C at 2.49 Å, where O had 1 C at 1.28 Å, and lies 0.7 Å off the site, and one C atom has moved 0.8 Å away from the defect's site.", "At a charge of −3 it or the atoms near it can rearrange, but the best such structure that was found misses being stable by 0.12 eV where it comes nearest: it has 3 Ca at 2.16 to 2.39 Å and 3 O at 2.47 to 2.58 Å, where O had 1 C at 1.28 Å (of which 1 C is now 2.94 Å away), and lies 1.5 Å off the site, and 2 C atoms have moved 0.6 to 0.7 Å off their sites.", "At a charge of 0 the defect can capture an electron from the conduction-band bottom, which frees 3.29 eV. The atoms then move, by 5.7 amu^½ Å in mass-weighted distance, and give 2.95 eV to phonons, so the emission peaks at 0.34 eV. Of that relaxation, 0.45 eV is the correction for the cell's size, mostly for the ions' polarisation beyond it. The motion and its forces are only those within the cell. By the forces that set off that motion, the phonons' mean energy is 77 meV, and so the Huang–Rhys factor is 38. That makes the band 1.12 eV wide at half its height in the cold, and 1.18 eV at 300 K. The two states' parabolas cross 0.01 eV up, which is the classical barrier to capture without light. Any error in HSE06's gap passes into these energies. This capture is at the level (0/−1), 2.92 eV above the valence-band top and 3.29 eV below the conduction-band bottom. That isn't among the levels above, since the state at a charge of 0 misses being stable by 0.41 eV where it comes nearest. In that state, with one unpaired electron and 53% of the atoms' spin on one C, it has 1 C at 2.08 Å and 3 Ca at 2.31 to 2.57 Å, where O had 1 C at 1.28 Å and 3 Ca at 2.40 to 2.65 Å, and lies 0.4 Å off the site. Stiff modes rule the phonons' mean energy, so the Huang–Rhys factor is a lower bound. By these energies so much of what the capture frees goes to phonons that it would hardly give light, so its peak and width are only for information. The electron is taken from its band's edge, though by this method it first traps itself in this crystal, by 1.18 eV, which would lower the zero-phonon line by as much. In our tests in GaN, this method's emission peaks were 0.15 to 0.9 eV too low.", "These numbers aren't settled, and are only for information. With the Fermi level at the valence-band top, the formation energy came out at 11.60 eV at a charge of −2 and 17.94 eV at −3. Counted from the valence-band top, the runs put the level (−1/−2) at 5.91 eV.", "F₂ and O₂ are taken as no richer than at 1000 K and 1 bar, and all else is at 0 K. With the Fermi level less than 0.97 eV above the valence-band top, or less than 0.53 eV below the conduction-band bottom, its energy is below zero, so it would form until it had pushed the Fermi level back.", "Only the nearest neighbours are listed, so longer bonds may be left out. HSE06 often makes so wide a gap too narrow, by a few tenths of an eV or, in the widest, by over 2 eV, so levels may lie further from one edge or both than is given, and one just inside the true gap may be missed. The edges' error also passes into the formation energies of charged states, and of those with a shallow or localised carrier."]}, "run_times": {"this_property": ["Our DFT code, r²SCAN single point (20 atoms, 54 k-points): 15 s on 4 vCPUs (Intel Xeon).", "Our DFT code, HSE06 single point with band energies (20 atoms, 24 k-points, bands at 1 k-point): 47 s on 16 vCPUs (Intel Xeon).", "Our DFT code, r²SCAN single point with band energies (20 atoms, 90 k-points, bands at 4 k-points): 27 s on 4 vCPUs (Intel Xeon).", "Our DFT code, r²SCAN DFPT Γ-point phonons, permittivity and Born charges with their ground state (20 atoms, 54 k-points, further k-points of its own for the field's response): 48 s on 16 vCPUs (Intel Xeon).", "pydefect, finite-size charge corrections, 22 runs: 2 to 4 s each on 4 vCPUs, summing to 52 s.", "Our DFT code, r²SCAN single point, 6 runs (80 atoms, 1 k-point): from 33 s (charged cell) to 89 s (spin-polarised, charged cell) on 4 vCPUs (Intel Xeon), summing to 5.3 min.", "Its runs, timed or not, include those on the perfect crystal, and any on an element, but not those behind its hull of competing phases."]}}